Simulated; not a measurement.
{"formula": "ZnIn2Te4", "space_group": "I-4", "property": "Pockels effect", "method": {"name": "r²SCAN perturbation theory for χ⁽²⁾, the Raman tensors and the Born charges, and r²SCAN+rVV10 finite displacements for the vibrations at Γ, in a clamped cell at 0 K and at low optical frequency", "program": "The DFT code, with our own scripts for combining those by Veithen, Gonze and Ghosez's formula", "known_error": "In our tests on three crystals whose gaps in r²SCAN are under 1.5 eV, CdSe's r was 0.9 times the measured one, GaAs's 1.4 times, and CuCl's had the wrong sign."}, "notes": ["r is in Voigt's notation, with x, y and z along a, b and c. Symmetry gives the entries that aren't listed, and all change sign in the inverted crystal.", "Each largest value is over all polarisations of the light and directions of the field. The field's sense, which isn't given, is the one that makes r positive, and its parts' signs follow that.", "A field E changes the refractive index n by −n³rE/2.", "The values leave out spin–orbit coupling.", "The remaining notes are on the crystal's structure and ground state.", "The gap in r²SCAN+rVV10 is typically 20 to 30% too narrow, by our tests.", "With spin–orbit coupling a gap in r²SCAN+rVV10 is usually too narrow, so it needn't be nearer the real one than the gap without."], "structure": {"cell": {"a": 6.157, "c": 12.335}, "sites": [["Zn", "2a", 0, 0, 0], ["In", "2b", 0, 0, 0.5], ["In", "2c", 0, 0.5, 0.25], ["Te", "8g", 0.2134, 0.2648, 0.8676]], "relaxed_in": "r²SCAN+rVV10", "starting_structure": "a calculated one from the Materials Project"}, "values": {"largest_r_pm_per_V": 6.22, "largest_n3r_pm_per_V": 161, "largest_n3r_over_the_permittivity_along_the_field_pm_per_V": 13.8, "of_the_largest_r": {"light_polarised": "at θ = 58° from z and φ = 43° from x", "field": "at θ = 49° from z and φ = 41° from x", "electrons_part_pm_per_V": 5.65, "ions_part_pm_per_V": 0.57, "clamped_permittivity_along_the_field": 11.7, "vibrations_that_give_most": [{"frequency_cm-1": 80, "part_pm_per_V": 0.58, "kinetic_energy": "59% on Te and 41% on In"}, {"frequency_cm-1": 156, "part_pm_per_V": -0.53, "kinetic_energy": "57% on Te and 43% on In"}, {"frequency_cm-1": 163, "part_pm_per_V": -0.42, "kinetic_energy": "47% on In and 44% on Te"}]}, "r_pm_per_V": {"r63": 5.69, "r41": 5.17, "r51": 0.56, "r13": 0.37}, "electrons_parts_pm_per_V": {"r63": 4.85, "r41": 4.95, "r51": 0.2, "r13": 0.2}, "ions_parts_pm_per_V": {"r63": 0.84, "r41": 0.22, "r51": 0.35, "r13": 0.17}, "refractive_indices_for_light_polarised": {"across c": 2.966, "along c": 2.934}}, "ground_state": {"method": "r²SCAN+rVV10", "program": "dft", "energy_above_hull_meV_per_atom": 0, "magnetic_order": "none"}, "notes_on_the_results": {"notes": ["The electrons' response keeps r²SCAN's own gap, which is about 1.4 eV on its k-mesh, though a mesh can miss the band edges. The cell is clamped, as above its acoustic resonances, so the part that a piezoelectric strain adds is left out.", "The product n³r is largest for about the same light and field as r.", "The ratio of n³r to the clamped permittivity along the field is largest for about the same light and field as r."]}, "run_times": {"this_property": ["r²SCAN DFPT Raman tensors and χ⁽²⁾ with their ground state (7 atoms, 4×4×4 k-mesh, 8×8×8 k-mesh for the density and further k-points of its own for the field's response): 8.6 min on 16 vCPUs (AMD EPYC).", "r²SCAN+rVV10 finite-difference Γ-point phonons with their ground state (7 atoms, 5×5×5 k-mesh): 66 s on 16 vCPUs (AMD EPYC).", "r²SCAN DFPT permittivity and Born charges with their ground state (7 atoms, 5×5×5 k-mesh, 9×9×9 k-mesh for the density and further k-points of its own for the field's response): 2.9 min on 4 vCPUs (Intel Xeon 6975P-C).", "Together these used 2.8 vCPU-hours."]}}